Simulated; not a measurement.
{"formula": "Sc3RhGa3", "space_group": "C2/m", "property": "Bader charges", "method": {"name": "r²SCAN, with Bader's analysis of the density", "program": "our DFT code", "known_error": "In our tests on over 100 crystals, our DFT code's and VASP's mean charges of an element differed by 0.01 e in the median, and by about 0.3 e at most, in perchlorates, where our DFT code's match a calculation with all the electrons."}, "notes": ["Sites are numbered by element in the order of the structure's list, and are given only where an element's atoms differ by 0.05 e or more.", "A Bader charge is not an oxidation state: in a salt it's usually smaller, and in an alloy it also counts how the atoms share the space.", "Our own script averages the atoms' charges, and gives any maximum of the density on a bond between two like atoms of a non-metal or metalloid to those atoms.", "Electrons between the atoms, as in an electride, count as an atom's unless the density has a maximum there."], "structure": {"cell": {"a": 10.264, "b": 4.08, "c": 13.318, "beta": 109.21}, "sites": [["Sc", "4i", 0.027, 0, 0.3809], ["Sc", "4i", 0.1042, 0, 0.9233], ["Sc", "4i", 0.232, 0, 0.2342], ["Rh", "4i", 0.2584, 0, 0.6013], ["Ga", "4i", 0.3694, 0, 0.4581], ["Ga", "4i", 0.3872, 0, 0.9243], ["Ga", "4i", 0.4768, 0, 0.7676]], "relaxed_in": "r²SCAN", "starting_structure": "a calculated one from the Alexandria database"}, "values": {"mean_charges_e": {"Sc": 1.55, "Rh": -1.48, "Ga": -1.05}, "charges_of_unlike_sites_e": {"Sc1": 1.58, "Sc2": 1.52, "Sc3": 1.55, "Ga1": -0.29, "Ga2": -1.49, "Ga3": -1.37}, "mean_basin_volumes_Å3": {"Sc": 12.3, "Rh": 23.6, "Ga": 23.7}}, "ground_state": {"method": "r²SCAN", "program": "our DFT code", "energy_above_hull_meV_per_atom": 44, "magnetic_order": "none"}, "run_times": {"this_property": ["Our DFT code, r²SCAN single point with Bader charges (14 atoms, 400 k-points): 23 s on 16 vCPUs (AMD EPYC)."]}}